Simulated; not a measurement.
{"subject": "3C-SiC with B on 0.926% of the Si sites (4.5×10²⁰ cm⁻³)", "series": ["Dopants on 0.926% of the Si sites of 3C-SiC (4.5×10²⁰ cm⁻³)", "B on Si in 3C-SiC"], "host": {"name": "3C-SiC", "space_group": "F-43m", "conventional_vectors_ang": {"a": [4.357, 0.0, 0.0], "b": [0.0, 0.0, 4.357], "c": [0.0, -4.357, 0.0]}, "about": "Its lattice was relaxed beforehand in our DFT code, with r²SCAN.", "conduction_edge_at": "X", "valence_edge_at": "Γ"}, "cell": {"about": "One neutral dopant in a periodic cell with the undoped lattice, so the dopants form an ordered array, all of them substitutional, with no pairs, clusters or compensating defects. It doesn't show whether so much can be dissolved, or how much of it would be active in a real sample. In particular, one neutral dopant can't form a negative DX centre by taking another's electron.", "formula": "Si107C108B", "nearest_dopants_apart_ang": 13.1, "vectors_ang": [[13.07, 0.0, 0.0], [0.0, 13.07, 0.0], [0.0, 0.0, 13.07]]}, "structure": {"method": "r²SCAN in VASP 6.6.1 (our patched build), on a k-mesh of 3×3×3, through Γ, with our own optimiser. PBEsol first relaxed 6 starts with no symmetry in a cell of 64 atoms: the dopant on its site, with its neighbours moved out or in, with a bond broken in either of two ways, and shaken. r²SCAN then relaxed the lowest few there, each with the symmetry that it nearly had, and the best once more with no symmetry and a bond stretched. The lowest, and up to three others that might be lower at this concentration, were then relaxed in this cell. A form with less symmetry is taken only if it's lower by about 0.03 eV. In r²SCAN, a dopant whose valence differs from the replaced atom's began with a moment, and unless one is given lost it, or was lower without it. A hybrid's own relaxation, which wasn't run, might trap a carrier that this leaves free.", "site": "Si site, beside 4 C", "point_group": "-43m", "keeps_the_site's_symmetry": true, "dopant's_move_ang": 0.0, "bonds_ang": ["C 1.767", "C 1.767", "C 1.767", "C 1.767"], "the_replaced_atom's_bonds_ang": ["C 1.887", "C 1.887", "C 1.887", "C 1.887"], "atoms_near_the_dopant_ang": ["B 0.000 0.000 0.000", "C 1.020 -1.020 -1.020", "C 1.020 1.020 1.020", "C -1.020 -1.020 1.020", "C -1.020 1.020 -1.020", "Si 0.004 2.144 2.144", "Si -0.004 2.144 -2.144", "Si -0.004 -2.144 2.144", "Si 0.004 -2.144 -2.144", "Si 2.144 0.003 2.144", "Si 2.144 -0.004 -2.144", "Si 2.144 2.144 0.003", "Si 2.144 -2.144 -0.004", "Si -2.144 -0.004 2.144", "Si -2.144 0.004 -2.144", "Si -2.144 2.144 -0.004", "Si -2.144 -2.144 0.004", "C 1.088 -1.088 3.265", "C 1.088 1.088 -3.265", "C 1.088 3.265 -1.088", "C 1.088 -3.265 1.088", "C 3.265 -1.088 1.088", "C 3.265 1.088 -1.088", "C -3.265 -1.088 -1.088", "C -3.265 1.088 1.088", "C -1.088 -1.088 -3.265", "C -1.088 1.088 3.265", "C -1.088 3.265 1.088", "C -1.088 -3.265 -1.088"]}, "lattice_strain": {"method": "r²SCAN in VASP 6.6.1 (our patched build): the doped cell's stress, less the undoped cell's and corrected for the plane waves' cutoff and the forces left on its atoms, over the host's stiffness. This is the strain that would free the cell, to first order, averaged over the dopant's orientations. It includes the free carriers' own effect. The bands below are at the undoped lattice, and the gap's further change is the undoped host's under this strain, in r²SCAN.", "known_error": "Against measured lattices, for 17 dopants in Si, Ge, diamond, GaAs, GaSb and two oxides, the median error in the strain over the dopants' density was 0.25 Å³, or 9%, with every sign right, which passed our check. In those oxides, Nb's in SrTiO₃ was 1% too large, and Sn's in In₂O₃ 37% too small. It has no layered host.", "mean_linear_strain_percent": -0.093, "linear_strain_over_the_dopants'_density_ang3": -2.08, "gap's_further_change_eV": -0.002}, "bands": {"method": "Each method is a self-consistent run in VASP 6.6.1 (our patched build) on the structure above, with a Gaussian smearing of 0.08 eV and no spin–orbit coupling. Our own script unfolds its orbitals by projecting them on the host's Bloch states. A doped cell's band edge is where most of the weight of the host's edge state has gone, so the dopant's own states may lie in the gap beyond it. Where the dopant splits degenerate states, an edge or valley is the mean of those that fold onto one k-point of the cell. Changes are from the same cell with no dopant, and an edge's own shift is against the mean potential at the cores of the host's atoms beyond the dopant's neighbours. A share on an atom is that of the weight within all the atoms' spheres. Carriers count as free where over half of their orbital (or 35%, if that gives a whole number of them) lies on the host's few states nearest the edge, or nearly all on its nearest dozen, and the edge itself holds some. Two filled orbitals that share one such state evenly count as one. The plane waves reach 430 eV, with the PAW files B_GW, C_GW and Si_GW. The undoped host's Fermi surface for that many carriers comes from fine k-meshes of its primitive cell, in the same method, at 0 K, and gives the rigid bands' values. The unfolded band's shift and slope at 4 pairs of k-points then give the values with the dopant, and those with the same carriers in a uniform background in its place. Those points lie away from the array's Bragg planes, on HSE06's surface for the nearest of 0.5, 1, 2 or 3 carriers in the cell. An ordered array also slows an orbital just by mixing in the host's states that it folds nearby, as a random alloy wouldn't. So the slope is divided by that which the same mixture of up to 14 of the nearest would have in the rigid bands. The Fermi level and the edges keep the array's repulsion between those states, except among nearly level ones, whose mean is taken. The optical mass is ne²/ε₀ωp², with ωp unscreened, so a measured plasma edge lies lower by about √ε∞. It has no enhancement by phonons. None of these functionals has the carriers' dynamical screening, which narrows a real doped crystal's gap, and only the hybrid has part of their exchange. The array folds host states near the valence edge onto each other, and the dopant's self-consistent potential mixes them. The scattering potential is the root-mean-square matrix element between those that first become nearly level, about 0.05 eV from the edge and 0.48 Å⁻¹ apart, times the cell's volume. Where a second band is nearly level at the same wavevector, the mean includes the element with it too, which may be zero by symmetry. In the Born approximation the rate of scattering between them goes as its square. It isn't a mobility, and says nothing of scattering between other states. It's left out where the dopant mixes them strongly with further levels.", "known_error": "The masses missed our check against measured plasma energies: for 10 pairs of host and dopant, HSE06's median error was 32%, and the meta-GGAs' 19 to 34%. In HSE06, Mo in In₂O₃ got no mass, and counts as a miss. P in Ge was within 1%, Sn in In₂O₃ about 10% too light, C in GaAs 45% too heavy, and Nb in SrTiO₃ 65% too light. Two labs' masses for Al in ZnO themselves differ by a factor of 1.8. The rise of the absorption edge, or of the Fermi level over the valence edge, missed our check: for 10 donors in oxides and GaN, HSE06's was always above the measured one, by a median of 0.24 eV, or 82%, and the meta-GGAs' by 0.23 to 0.29 eV. It had the right order in 39 of the 41 pairs of one lab's samples that differ by over 0.05 eV. The gap's narrowing by carriers missed our check: for Si in β-Ga₂O₃ and Zn in GaAs, HSE06 gave only about 12% of that inferred from measurements, and the meta-GGAs about 5%. In our tests on F in ZnO and Al in Si, a cutoff of 620 eV with finer grids moved the meta-GGAs' change of gap, Fermi level and mass by at most 1%. For Al in 54 atoms of Si, a finer k-mesh moved HSE06's by 3%, 1% and under 1%. The array's shape matters. For 147 dopants in two shapes of cell, scaled to one concentration, r²SCAN's change of gap differed by a median of 0.012 eV (28% of it), and for one in ten by over 0.04 eV, or more than its own size. Between two shapes of cell, for 120 donors and acceptors in r²SCAN, the dopant's effect on the Fermi level differed by a median of 0.006 eV (2% of its depth), and for one in ten by over 0.04 eV (9%). Its effect on the mass differed by under 4% of the mass for nine in ten.", "r²SCAN, a meta-GGA": {"k_mesh": "4×4×4, shifted off Γ", "spin": "It was run without spin.", "outcome": "Each dopant gives 1 free hole to the host's valence band, or 4.5×10²⁰ cm⁻³.", "undoped_gap_eV": 1.72, "gap_change_eV": -0.031, "conduction_edge": {"shift_eV": 0.038, "weight_kept_percent": 100, "on_the_dopant_percent": 0.1}, "valence_edge": {"shift_eV": 0.069, "weight_kept_percent": 94, "on_the_dopant_percent": 1.0}, "free_holes": {"with_the_dopant": {"fermi_level_below_the_valence_edge_eV": 0.06, "fermi_level_below_the_conduction_edge_eV": 1.749, "optical_mass_in_electron_masses": 0.691, "unscreened_plasma_energy_eV": 0.945}, "undoped_in_a_uniform_background": {"gap_change_eV": 0.011, "fermi_level_below_the_valence_edge_eV": 0.066, "optical_mass_in_electron_masses": 0.67, "unscreened_plasma_energy_eV": 0.96}, "undoped_with_rigid_bands": {"fermi_level_below_the_valence_edge_eV": 0.066, "optical_mass_in_electron_masses": 0.669, "unscreened_plasma_energy_eV": 0.961, "states_at_the_fermi_level_per_eV_cm3": 9.5e+21}, "rigid_bands'_change_with_spin_orbit_coupling": {"fermi_level's_depth_eV": 0.004, "optical_mass_percent": 2}}, "band_at_the_fermi_surface": {"slope_over_the_undoped_band's": 0.97, "at_each_pair_of_k_points": [0.97, 0.98, 0.97, 0.96], "with_only_the_seven_nearest_put_down_to_the_array": 0.96, "with_the_array's_own_slowing": 0.93, "weight_kept_percent": 86, "on_the_dopant_percent": 1.2, "mostly_in_its_shell": "p", "on_the_replaced_atom_when_undoped_percent": 0.3}, "scattering_potential_for_holes_eV_ang3": 54.0}, "TASK, a meta-GGA made for band gaps": {"k_mesh": "4×4×4, shifted off Γ", "spin": "It was run without spin.", "outcome": "Each dopant gives 1 free hole to the host's valence band, or 4.5×10²⁰ cm⁻³.", "undoped_gap_eV": 1.99, "gap_change_eV": -0.035, "conduction_edge": {"shift_eV": 0.039, "weight_kept_percent": 100, "on_the_dopant_percent": 0.1}, "valence_edge": {"shift_eV": 0.074, "weight_kept_percent": 93, "on_the_dopant_percent": 0.9}, "free_holes": {"with_the_dopant": {"fermi_level_below_the_valence_edge_eV": 0.061, "fermi_level_below_the_conduction_edge_eV": 2.016, "optical_mass_in_electron_masses": 0.658, "unscreened_plasma_energy_eV": 0.969}, "undoped_in_a_uniform_background": {"gap_change_eV": 0.012, "fermi_level_below_the_valence_edge_eV": 0.068, "optical_mass_in_electron_masses": 0.637, "unscreened_plasma_energy_eV": 0.985}, "undoped_with_rigid_bands": {"fermi_level_below_the_valence_edge_eV": 0.068, "optical_mass_in_electron_masses": 0.636, "unscreened_plasma_energy_eV": 0.986, "states_at_the_fermi_level_per_eV_cm3": 9.1e+21}}, "band_at_the_fermi_surface": {"slope_over_the_undoped_band's": 0.97, "at_each_pair_of_k_points": [0.97, 0.97, 0.97, 0.96], "with_only_the_seven_nearest_put_down_to_the_array": 0.96, "with_the_array's_own_slowing": 0.93, "weight_kept_percent": 85, "on_the_dopant_percent": 1.1, "mostly_in_its_shell": "p", "on_the_replaced_atom_when_undoped_percent": 0.2}, "scattering_potential_for_holes_eV_ang3": 58.0}, "LAK, a meta-GGA made for gaps and bonding": {"k_mesh": "4×4×4, shifted off Γ", "spin": "It was run without spin.", "outcome": "Each dopant gives 1 free hole to the host's valence band, or 4.5×10²⁰ cm⁻³.", "undoped_gap_eV": 2.135, "gap_change_eV": -0.034, "conduction_edge": {"shift_eV": 0.039, "weight_kept_percent": 100, "on_the_dopant_percent": 0.1}, "valence_edge": {"shift_eV": 0.073, "weight_kept_percent": 93, "on_the_dopant_percent": 1.0}, "free_holes": {"with_the_dopant": {"fermi_level_below_the_valence_edge_eV": 0.061, "fermi_level_below_the_conduction_edge_eV": 2.161, "optical_mass_in_electron_masses": 0.698, "unscreened_plasma_energy_eV": 0.941}, "undoped_in_a_uniform_background": {"gap_change_eV": 0.012, "fermi_level_below_the_valence_edge_eV": 0.068, "optical_mass_in_electron_masses": 0.673, "unscreened_plasma_energy_eV": 0.958}, "undoped_with_rigid_bands": {"fermi_level_below_the_valence_edge_eV": 0.068, "optical_mass_in_electron_masses": 0.672, "unscreened_plasma_energy_eV": 0.959, "states_at_the_fermi_level_per_eV_cm3": 9.3e+21}}, "band_at_the_fermi_surface": {"slope_over_the_undoped_band's": 0.96, "at_each_pair_of_k_points": [0.97, 0.97, 0.97, 0.95], "with_only_the_seven_nearest_put_down_to_the_array": 0.95, "with_the_array's_own_slowing": 0.93, "weight_kept_percent": 86, "on_the_dopant_percent": 1.3, "mostly_in_its_shell": "p", "on_the_replaced_atom_when_undoped_percent": 0.3}, "scattering_potential_for_holes_eV_ang3": 57.0}, "no_result": {"HSE06": "It wasn't run in this cell."}, "agreement": "The methods agree on the number of free carriers. At the undoped lattice the gap narrows in r²SCAN, TASK and LAK. Against the rigid bands', the optical mass changes by no more than 8% in r²SCAN, TASK and LAK."}, "run_times": ["PBEsol relaxation of a doped cell in VASP, 6 runs (64 atoms): 213 to 347 s each on 8 vCPUs (AMD EPYC).", "r²SCAN relaxation of a doped cell in VASP (64 atoms): 471 s on 16 vCPUs (AMD EPYC).", "r²SCAN relaxation of a doped cell in VASP, 2 runs (64 to 216 atoms): 1,118 to 2,863 s each on 32 vCPUs (AMD EPYC).", "r²SCAN bands of the doped cell in VASP (216 atoms): 1,149 s on 32 vCPUs (Intel Xeon).", "r²SCAN stress of the doped cell in VASP (216 atoms): 1,720 s on 32 vCPUs (AMD EPYC).", "r²SCAN stress of the undoped cell in VASP (216 atoms): 1,620 s on 32 vCPUs (AMD EPYC).", "r²SCAN bands of the undoped cell in VASP (216 atoms): 1,839 s on 32 vCPUs (AMD EPYC).", "r²SCAN bands of the undoped cell with carriers in a uniform background in VASP (216 atoms): 1,178 s on 32 vCPUs (AMD EPYC).", "TASK bands of the doped cell in VASP (216 atoms): 1,908 s on 32 vCPUs (AMD EPYC).", "TASK bands of the undoped cell in VASP (216 atoms): 2,108 s on 32 vCPUs (AMD EPYC).", "TASK bands of the undoped cell with carriers in a uniform background in VASP (216 atoms): 1,546 s on 32 vCPUs (Intel Xeon).", "LAK bands of the doped cell in VASP (216 atoms): 1,835 s on 32 vCPUs (AMD EPYC).", "LAK bands of the undoped cell in VASP (216 atoms): 2,272 s on 32 vCPUs (AMD EPYC).", "LAK bands of the undoped cell with carriers in a uniform background in VASP (216 atoms): 1,795 s on 32 vCPUs (AMD EPYC)."]}